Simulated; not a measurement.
{"material": "amorphous SiO₂/largely crystalline HfO₂ with an oxide layer of 50% P and 50% Zr", "family": "dipole layers between amorphous silica and largely crystalline hafnia", "design": {"dopant": "Zr", "codopant": "P", "share": 50}, "added_cations_1e14_per_cm2": {"P": 3.63, "Zr": 3.63}, "method": "Learned potentials made this structure. NEP89 quenched the two films, and PET-MAD relaxed them, and then, with every mass set to 25 u, melted the middle of the stack at 5000 K, held it at 3200 K for 4.5 ps, cooled it to 1400 K in 9 ps and then to 100 K, and relaxed it. r²SCAN at 500 eV (PAW, Γ point, dipole correction) then relaxed it for up to 12 steps, towards 0.12 eV/Å. Atoms tagged 0 stayed where the potentials put them, and those tagged 2 moved as one body. The undoped stacks' and crystalline oxides' values were calculated beforehand in the DFT code, with the same PAW files. A threshold shift is the vacuum step of a blank, which is the same stack with a layer of HfO₂, less this stack's. In trials with P alone, no chain of bonds joined the silica to the hafnia in 3 of 16 cells. The shift of such a cell is that of two separate faces with the oxide between them, and not of a bonded gate stack.", "check_against_measurements": "This method missed its check: for six elements, differences between mean shifts were 0.32 V off, where 0.25 was allowed and predicting no change gives 0.44. That supports a large change's direction, and not its size. The other quantities are unchecked. No measured shift was compared for P. No measured shift was compared for Zr.", "limits": "There is no silicon channel, gate metal or fixed charge, and the layer was put at the interface by hand. The potentials have no explicit long-range electrostatics. PET-MAD's energies favour large dipoles more than r²SCAN's do, so it probably exaggerates differences between layers. The slab's free faces can set its gap. The melt's height is fixed by an assumed volume for each oxide, which the added thickness mostly repeats.", "note": "This is one small glass. Its step scatters from glass to glass by 0.6 to 1.2 V, depending on the layer, so only the mean of many is a prediction. A state's shares are as the DFT code divides it among the atoms, and another division would give other shares.", "zero_of_the_shifts": "The blank only adds HfO₂ to HfO₂, which should shift nothing, yet its vacuum step lies 0.26 ± 0.05 V from that of the stack with no layer, for an unknown cause. So the zero of these shifts is unsure by about that much, and those from the blank were mostly more negative than the measured ones.", "threshold_shift_of_all_cells_V": {"mean": -0.347, "standard_error": 0.082, "cells": 127, "mean_from_the_stack_with_no_layer": -0.082}, "r2SCAN": {"vacuum_step_hafnia_less_silica_eV": -1.33, "slab_gap_eV": 4.482, "highest_filled_state_shares": {"O": 0.95, "Si": 0.0, "Hf": 0.01, "P": 0.03, "Zr": 0.01}, "lowest_empty_state_shares": {"O": 0.4, "Si": 0.01, "Hf": 0.31, "P": 0.0, "Zr": 0.27}, "threshold_shift_V": -0.085, "largest_force_left_eV_per_angstrom": 0.304, "dopants": {"P": {"effective_coordination_number": 3.83, "oxygen_bond_angstrom": 1.532, "share_of_its_oxygens_on_Si": 0.21, "share_of_its_oxygens_on_Hf": 0.14}, "Zr": {"effective_coordination_number": 4.36, "oxygen_bond_angstrom": 2.011, "share_of_its_oxygens_on_Si": 0.41, "share_of_its_oxygens_on_Hf": 0.24}}, "Si_O_Si_bridges": 43, "oxygens_on_one_Si": 10, "O_O_bonds": 0}, "structure_from_the_learned_potentials": {"cell_angstrom": [10.5, 10.5, 30.0], "elements": "O O O O O Si Si O Si Si Si O Si Si O O O Si O Si Si O O Si Si Si O O O O O Si O O O O O O O O Si O O O Si O O O O O O O O Si O O O Si Si O Si Si Si O Si O Si O O O O O Hf O O O Hf O Hf O O O O O O O Hf O O O Hf Hf O O O O Hf O O O O O O Hf Hf O Hf O Hf O O Hf O O Hf Hf O O Hf O Hf O Hf O Hf O Hf O O Hf O Hf O O Hf O O O O O O O Hf Hf O P O P O O P O O O Zr O O O P O Zr O Zr O O O O Zr O O", "tags": "10101100000011110010110100110001001100111010000101011100101101001011011021122222121211221221222121211111111222211122211221121112221212122121121111111111111111111111111111", "positions_angstrom": [[8.556, 6.636, 12.287], [6.463, 9.793, 5.414], [7.086, 4.577, 12.369], [7.145, 3.904, 5.795], [5.64, 2.934, 13.71], [9.442, 0.862, 9.216], [5.062, 9.721, 6.252], [4.737, 3.018, 6.338], [2.286, 0.317, 6.331], [1.471, 7.931, 7.6], [6.609, 5.971, 8.687], [3.157, 4.156, 8.068], [3.058, 3.101, 11.849], [7.95, 5.484, 11.327], [1.356, 8.309, 9.162], [4.23, 4.243, 12.049], [5.326, 6.929, 8.312], [5.747, 4.28, 6.529], [0.154, 8.042, 11.358], [3.699, 2.698, 7.527], [0.9, 9.161, 10.458], [6.031, 2.769, 10.921], [3.79, 0.089, 5.695], [5.765, 3.685, 12.237], [8.681, 3.822, 6.362], [6.807, 9.943, 8.681], [10.338, 10.31, 10.072], [4.785, 8.867, 11.863], [4.597, 8.189, 6.142], [6.177, 4.528, 8.08], [0.676, 4.201, 8.706], [4.923, 1.752, 10.283], [8.748, 3.639, 7.982], [8.982, 10.395, 5.475], [2.108, 5.847, 10.185], [6.827, 5.97, 10.272], [1.889, 9.407, 7.043], [8.011, 6.479, 7.966], [9.746, 2.288, 9.93], [7.823, 0.654, 9.195], [2.124, 4.478, 9.331], [4.516, 2.015, 8.746], [8.642, 0.879, 14.177], [9.978, 0.842, 7.691], [9.97, 1.032, 6.075], [5.452, 10.163, 7.791], [8.366, 7.775, 5.652], [3.8, 1.705, 11.487], [2.732, 6.909, 7.348], [2.219, 9.665, 11.318], [0.962, 0.732, 5.467], [6.347, 10.292, 14.74], [5.525, 0.283, 10.276], [3.252, 8.994, 12.439], [9.45, 2.54, 5.715], [2.49, 1.681, 7.205], [4.379, 5.789, 17.092], [7.912, 9.303, 5.993], [6.072, 9.556, 11.203], [6.756, 8.826, 9.923], [9.066, 6.73, 6.706], [8.86, 7.14, 13.814], [4.341, 6.862, 7.003], [4.889, 5.607, 6.098], [7.658, 10.099, 13.832], [9.337, 5.275, 6.025], [9.706, 3.762, 9.279], [7.155, 10.101, 12.278], [0.046, 7.358, 7.036], [2.243, 3.35, 10.502], [9.133, 4.788, 10.435], [7.828, 9.237, 7.626], [9.566, 9.308, 23.046], [0.006, 7.14, 14.014], [6.767, 2.244, 20.828], [0.178, 0.559, 22.767], [6.897, 7.558, 24.137], [5.746, 2.308, 24.576], [4.306, 2.306, 23.057], [2.938, 9.3, 24.519], [9.292, 9.356, 20.917], [0.494, 5.809, 24.582], [1.157, 3.929, 18.906], [5.746, 5.812, 24.576], [6.44, 0.67, 18.867], [9.243, 0.495, 18.858], [6.898, 4.059, 24.142], [2.936, 5.803, 24.53], [1.648, 6.082, 20.034], [0.179, 4.057, 22.77], [9.563, 2.309, 23.049], [0.098, 9.356, 18.793], [2.901, 0.557, 22.571], [5.426, 4.056, 22.761], [2.937, 2.299, 24.535], [0.688, 8.354, 17.115], [9.564, 5.809, 23.045], [3.988, 2.314, 20.978], [0.494, 2.306, 24.586], [9.289, 2.276, 20.859], [3.916, 0.717, 18.981], [10.07, 5.705, 17.046], [6.854, 9.039, 20.051], [2.562, 0.528, 20.425], [10.403, 5.578, 19.072], [4.498, 7.564, 19.099], [5.4, 5.623, 18.831], [5.428, 7.555, 22.751], [4.309, 5.805, 23.056], [2.904, 7.544, 22.571], [8.185, 2.312, 24.514], [8.115, 7.539, 20.477], [10.474, 1.161, 15.954], [4.037, 5.717, 20.923], [1.646, 7.554, 24.156], [1.644, 4.053, 24.162], [8.154, 4.058, 22.557], [6.492, 3.83, 18.894], [5.287, 2.292, 19.425], [8.154, 0.563, 22.557], [6.895, 0.559, 24.14], [9.357, 5.656, 20.876], [3.026, 7.517, 20.479], [8.185, 9.309, 24.507], [2.644, 4.078, 20.389], [7.041, 6.066, 17.672], [7.91, 0.46, 20.36], [2.901, 4.046, 22.578], [0.495, 9.306, 24.584], [4.311, 9.305, 23.048], [2.718, 6.561, 15.502], [1.646, 0.554, 24.158], [1.22, 0.629, 18.838], [0.182, 7.559, 22.762], [7.84, 4.012, 20.434], [5.746, 9.308, 24.57], [8.186, 5.812, 24.509], [9.55, 7.537, 19.069], [8.156, 7.556, 22.555], [4.056, 9.412, 20.874], [6.842, 5.921, 20.387], [5.424, 0.558, 22.755], [0.045, 2.236, 19.258], [5.13, 9.558, 18.935], [4.504, 2.047, 15.692], [5.144, 3.333, 15.153], [0.521, 4.681, 12.575], [0.877, 3.753, 13.742], [8.308, 6.099, 14.918], [1.484, 2.28, 20.727], [9.538, 1.869, 15.062], [4.021, 3.947, 18.981], [1.023, 4.492, 15.023], [6.268, 3.864, 15.982], [0.783, 6.799, 15.861], [5.165, 6.762, 14.831], [4.046, 4.45, 15.014], [8.721, 2.991, 15.681], [4.169, 6.024, 15.61], [10.315, 2.597, 13.798], [4.528, 10.468, 15.339], [8.367, 8.666, 14.073], [8.069, 4.932, 16.497], [2.178, 2.989, 13.226], [2.701, 7.478, 12.652], [9.114, 3.939, 18.82], [1.623, 9.024, 20.104], [1.219, 6.506, 11.879], [3.368, 9.795, 13.852], [4.645, 9.516, 16.988]]}, "structure_after_r2SCAN": {"cell_angstrom": [10.5, 10.5, 30.0], "elements": "O O O O O Si Si O Si Si Si O Si Si O O O Si O Si Si O O Si Si Si O O O O O Si O O O O O O O O Si O O O Si O O O O O O O O Si O O O Si Si O Si Si Si O Si O Si O O O O O Hf O O O Hf O Hf O O O O O O O Hf O O O Hf Hf O O O O Hf O O O O O O Hf Hf O Hf O Hf O O Hf O O Hf Hf O O Hf O Hf O Hf O Hf O Hf O O Hf O Hf O O Hf O O O O O O O Hf Hf O P O P O O P O O O Zr O O O P O Zr O Zr O O O O Zr O O", "tags": "10101100000011110010110100110001001100111010000101011100101101001011011021122222121211221221222121211111111222211122211221121112221212122121121111111111111111111111111111", "positions_angstrom": [[8.503, 6.5, 12.242], [6.463, 9.793, 5.414], [7.109, 4.373, 12.341], [7.145, 3.904, 5.795], [5.711, 2.479, 13.559], [9.452, 0.82, 9.217], [5.062, 9.721, 6.252], [4.737, 3.018, 6.338], [2.286, 0.317, 6.331], [1.471, 7.931, 7.6], [6.609, 5.971, 8.687], [3.157, 4.156, 8.068], [3.122, 2.877, 11.73], [7.906, 5.342, 11.301], [1.341, 8.246, 9.161], [4.295, 3.991, 12.013], [5.326, 6.929, 8.312], [5.747, 4.28, 6.529], [0.126, 7.921, 11.343], [3.699, 2.698, 7.527], [0.851, 9.062, 10.454], [6.123, 2.58, 10.849], [3.79, 0.089, 5.695], [5.826, 3.43, 12.195], [8.681, 3.822, 6.362], [6.807, 9.943, 8.681], [10.306, 10.23, 10.067], [4.739, 8.667, 11.665], [4.597, 8.189, 6.142], [6.177, 4.528, 8.08], [0.676, 4.201, 8.706], [4.996, 1.609, 10.207], [8.748, 3.639, 7.982], [8.982, 10.395, 5.475], [2.101, 5.752, 10.222], [6.791, 5.879, 10.275], [1.889, 9.407, 7.043], [8.011, 6.479, 7.966], [9.785, 2.246, 9.919], [7.835, 0.641, 9.2], [2.132, 4.421, 9.329], [4.516, 2.015, 8.746], [8.616, 0.656, 14.128], [9.978, 0.842, 7.691], [9.97, 1.032, 6.075], [5.452, 10.163, 7.791], [8.366, 7.775, 5.652], [3.854, 1.489, 11.363], [2.732, 6.909, 7.348], [2.18, 9.564, 11.289], [0.962, 0.732, 5.467], [6.422, 9.866, 14.752], [5.601, 0.136, 10.183], [3.235, 8.805, 12.302], [9.45, 2.54, 5.715], [2.49, 1.681, 7.205], [4.515, 5.222, 16.743], [7.912, 9.303, 5.993], [6.072, 9.361, 11.118], [6.822, 8.714, 9.846], [9.066, 6.73, 6.706], [8.863, 6.958, 13.753], [4.341, 6.862, 7.003], [4.889, 5.607, 6.098], [7.682, 9.849, 13.777], [9.337, 5.275, 6.025], [9.721, 3.718, 9.264], [7.103, 9.863, 12.259], [0.046, 7.358, 7.036], [2.297, 3.222, 10.418], [9.134, 4.722, 10.424], [7.828, 9.237, 7.626], [9.312, 8.396, 22.507], [0.002, 6.714, 13.88], [6.505, 1.343, 20.288], [-0.075, -0.354, 22.228], [6.644, 6.646, 23.598], [5.492, 1.396, 24.037], [4.053, 1.394, 22.518], [2.684, 8.388, 23.98], [9.05, 8.484, 20.373], [0.24, 4.896, 24.043], [0.938, 3.071, 18.349], [5.493, 4.899, 24.037], [6.208, -0.202, 18.32], [8.977, -0.416, 18.307], [6.645, 3.147, 23.603], [2.683, 4.891, 23.991], [1.425, 5.175, 19.598], [-0.074, 3.144, 22.231], [9.31, 1.396, 22.51], [-0.184, 8.497, 18.52], [2.647, -0.356, 22.032], [5.173, 3.144, 22.222], [2.684, 1.386, 23.996], [0.665, 7.572, 16.895], [9.311, 4.896, 22.506], [3.748, 1.41, 20.414], [0.241, 1.393, 24.047], [9.052, 1.379, 20.246], [3.685, -0.162, 18.389], [9.951, 5.04, 16.668], [6.623, 8.17, 19.582], [2.334, -0.31, 19.885], [10.201, 4.694, 18.646], [4.238, 6.715, 18.714], [5.122, 4.771, 18.636], [5.174, 6.642, 22.212], [4.056, 4.892, 22.517], [2.65, 6.632, 22.032], [7.932, 1.4, 23.975], [7.778, 6.538, 19.856], [10.161, 1.163, 16.117], [3.8, 4.82, 20.39], [1.393, 6.641, 23.617], [1.391, 3.141, 23.623], [7.9, 3.146, 22.018], [6.241, 3.027, 18.427], [5.061, 1.426, 18.864], [7.9, -0.35, 22.018], [6.641, -0.353, 23.601], [9.083, 4.742, 20.368], [2.723, 6.677, 19.998], [7.932, 8.397, 23.968], [2.381, 3.161, 19.853], [7.09, 5.611, 17.839], [7.676, -0.414, 19.83], [2.648, 3.134, 22.039], [0.242, 8.394, 24.044], [4.057, 8.392, 22.509], [2.787, 6.039, 15.198], [1.393, -0.358, 23.619], [0.982, -0.284, 18.323], [-0.072, 6.647, 22.223], [7.623, 3.086, 19.928], [5.493, 8.396, 24.031], [7.932, 4.9, 23.97], [9.398, 6.642, 18.672], [7.903, 6.644, 22.016], [3.821, 8.572, 20.36], [6.518, 4.916, 20.205], [5.171, -0.354, 22.216], [-0.208, 1.357, 18.536], [4.922, 8.659, 18.507], [4.631, 1.538, 15.621], [5.165, 2.822, 14.999], [0.545, 4.338, 12.498], [0.942, 3.354, 13.59], [8.171, 6.056, 14.882], [1.232, 1.411, 20.117], [9.446, 1.726, 14.928], [3.77, 3.1, 18.447], [1.108, 3.997, 14.918], [6.244, 3.466, 15.8], [0.825, 6.118, 15.632], [5.208, 6.045, 14.403], [3.991, 3.834, 14.81], [8.641, 2.965, 15.176], [4.202, 5.438, 15.283], [10.456, 2.124, 13.701], [4.566, 9.942, 15.277], [8.594, 8.536, 13.971], [7.907, 4.674, 16.274], [2.223, 2.621, 13.06], [2.643, 7.313, 12.545], [8.868, 3.134, 18.274], [1.369, 8.205, 19.791], [1.116, 6.333, 11.881], [3.433, 9.581, 13.712], [4.561, 8.534, 16.546]]}, "run_times": ["melt and quench of 2 cells with the learned potential PET-MAD, 64 runs (170 atoms): 2,089 to 5,265 s each on 4 vCPUs (AMD EPYC, Intel Xeon).", "r²SCAN relaxation, 128 runs (170 atoms): 126 to 1,198 s each on 16 vCPUs (AMD EPYC, Intel Xeon).", "HSE06 single point, 4 runs (170 atoms): 763 to 935 s each on 16 vCPUs (Intel Xeon)."]}